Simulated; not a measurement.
{"formula": "ZrB2", "space_group": "P6/mmm", "property": "relaxed structure and ground state", "method": {"name": "r²SCAN+D4", "program": "dft", "in_general": "The crystal is relaxed with density functional theory in a plane-wave PAW code, using r²SCAN+D4, with spin. That is r²SCAN, a meta-GGA functional, with the D4 correction for dispersion forces. DFT starts from a learned potential's guess (PET-MAD or PET-OMat) where that lies near the starting structure, and from the starting structure too where the guess goes far. A few collinear magnetic orders are tried wherever a moment survives, and the relaxation keeps the starting symmetry unless such an order lowers it. All this is at 0 K, for perfectly ordered crystals, without zero-point energy, spin–orbit coupling or a Hubbard U. D4 adds an attraction between pairs of atoms, whose strength goes by their elements, their numbers of neighbours and their estimated charges, and a term for triples. For many elements the pairs' strength can change abruptly with the number of neighbours, which put steps of up to 40 meV per atom in the energies of their measured crystals as we scaled the cells. Such steps turned up with Be, Na, Mg, K, Ca, Cr, Mn, Fe, Co, Ni, Rb, Sr, Tc, Ru, Pd, In, Sn, Cs, Ba, Eu, Re, Os, Tl and Pb, though seldom with some of them. Smaller ones, of up to about 7 meV per atom, also turned up with some of the other elements, most often Mo and W."}, "values": {"volume_Å3_per_atom": 10.2, "density_g_per_cm3": 6.13, "formation_energy_eV_per_atom": -1.097, "band_gap_eV": 0.0, "magnetic_order": "none"}, "structure": {"cell": {"a": 3.161, "c": 3.534}, "sites": [["Zr", "1a", 0, 0, 0], ["B", "2d", "1/3", "2/3", 0.5]], "relaxed_in": "r²SCAN+D4", "starting_structure": "a measured one from the Crystallography Open Database", "before_relaxation": {"space_group": "P6/mmm", "cell": {"a": 3.165, "c": 3.52}, "sites": [["Zr", "1a", 0, 0, 0], ["B", "2d", "1/3", "2/3", 0.5]]}}, "measured": ["Measured at an unlisted temperature: a = 3.165 Å and c = 3.520 Å (Inorganic Materials (USSR) 8, 669, 1972; COD 1510856). The relaxed volume is 0.1% larger."], "notes_on_the_results": {"notes": ["Relaxed ZrB₂: space group P6/mmm, 3 atoms in the primitive cell, 10.20 Å³ per atom, 6.13 g/cm³", "Neighbours: Zr has 12 B at 2.54 Å and 8 Zr (6 at 3.16 and 2 at 3.53 Å). B has 3 B at 1.83 Å and 6 Zr at 2.54 Å.", "Formation energy: −1.097 eV per atom, from ω-Zr (space group P6/mmm; r²SCAN+D4 puts this form 13 meV per atom lower than hcp Zr) and α-rhombohedral B (space group R-3m).", "Magnetism: no moments. No lower state came from starting with parallel spins.", "Band gap (r²SCAN+D4): none, so it is a metal. Its electrons could fill whole bands, but these overlap the next by at least 1.18 eV. The density of states at the Fermi level, averaged over about 0.1 eV, is 0.09 per eV per atom."]}, "run_times": {"this_calculation": ["r²SCAN+D4 single point, 4 runs (3 atoms): from 1 s (1,210 k-points, light settings) to 4 s (7×7×7 k-mesh, spin-polarised) on 4 vCPUs (AMD EPYC), summing to 10 s.", "r²SCAN+D4 relaxation, 2 runs (3 atoms): 4 s (1,584 k-points, 5 steps) and 17 s (8,379 k-points, 6 steps) on 4 vCPUs (AMD EPYC).", "r²SCAN+D4 single point with band energies (3 atoms, 1,617 k-points, bands at 500 k-points): 3 s on 4 vCPUs (AMD EPYC).", "Together these used 2.3 vCPU-minutes."]}}